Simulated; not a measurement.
{"material": "amorphous SiO₂/largely crystalline HfO₂ with an oxide layer of 75% La and 25% Ac", "family": "dipole layers between amorphous silica and largely crystalline hafnia", "design": {"dopant": "Ac", "codopant": "La", "share": 75}, "added_cations_1e14_per_cm2": {"Ac": 1.81, "La": 5.44}, "method": "Learned potentials made this structure. NEP89 quenched the two films, and PET-MAD relaxed them, and then, with every mass set to 25 u, melted the middle of the stack at 5000 K, held it at 3200 K for 4.5 ps, cooled it to 1400 K in 9 ps and then to 100 K, and relaxed it. r²SCAN at 500 eV (PAW, Γ point, dipole correction) then relaxed it for up to 12 steps, towards 0.12 eV/Å. Atoms tagged 0 stayed where the potentials put them, and those tagged 2 moved as one body. The undoped stacks' and crystalline oxides' values were calculated beforehand in the DFT code, with the same PAW files. A threshold shift is the vacuum step of a blank, which is the same stack with a layer of HfO₂, less this stack's.", "check_against_measurements": "This method missed its check: for six elements, differences between mean shifts were 0.32 V off, where 0.25 was allowed and predicting no change gives 0.44. That supports a large change's direction, and not its size. The other quantities are unchecked. No measured shift was compared for Ac.", "limits": "There is no silicon channel, gate metal or fixed charge, and the layer was put at the interface by hand. The potentials have no explicit long-range electrostatics. PET-MAD's energies favour large dipoles more than r²SCAN's do, so it probably exaggerates differences between layers. The slab's free faces can set its gap. The melt's height is fixed by an assumed volume for each oxide, which the added thickness mostly repeats.", "note": "This is one small glass. Its step scatters from glass to glass by 0.6 to 1.2 V, depending on the layer, so only the mean of many is a prediction. A state's shares are as the DFT code divides it among the atoms, and another division would give other shares.", "zero_of_the_shifts": "The blank only adds HfO₂ to HfO₂, which should shift nothing, yet its vacuum step lies 0.26 ± 0.05 V from that of the stack with no layer, for an unknown cause. So the zero of these shifts is unsure by about that much, and those from the blank were mostly more negative than the measured ones.", "threshold_shift_of_all_cells_V": {"mean": -0.598, "standard_error": 0.068, "cells": 128, "mean_from_the_stack_with_no_layer": -0.333}, "r2SCAN": {"vacuum_step_hafnia_less_silica_eV": -0.761, "slab_gap_eV": 4.086, "highest_filled_state_shares": {"O": 0.92, "Si": 0.0, "Hf": 0.04, "La": 0.03, "Ac": 0.0}, "lowest_empty_state_shares": {"O": 0.34, "Si": 0.03, "Hf": 0.02, "La": 0.59, "Ac": 0.01}, "threshold_shift_V": -0.862, "largest_force_left_eV_per_angstrom": 0.153, "dopants": {"Ac": {"effective_coordination_number": 6.81, "oxygen_bond_angstrom": 2.612, "share_of_its_oxygens_on_Si": 0.33, "share_of_its_oxygens_on_Hf": 0.6}, "La": {"effective_coordination_number": 4.52, "oxygen_bond_angstrom": 2.384, "share_of_its_oxygens_on_Si": 0.5, "share_of_its_oxygens_on_Hf": 0.54}}, "Si_O_Si_bridges": 42, "oxygens_on_one_Si": 12, "O_O_bonds": 0}, "structure_from_the_learned_potentials": {"cell_angstrom": [10.5, 10.5, 29.0], "elements": "O Si O Si O O O Si Si Si Si O O O O O O O Si O O O O O O O O Si Si O O O Si Si Si Si O O O O O Si O Si Si O O Si O O O Si Si Si O O Si O O O O O O O O O O Si Si O O Si O O O O Hf O Hf O Hf O O O O O O O Hf O O O O Hf O Hf Hf Hf Hf Hf O O O O O O O O Hf Hf O O O O O O O O Hf Hf O O Hf O Hf O O Hf O Hf O Hf O O Hf O Hf O Hf Hf O Hf O O O O La La O O O Ac La O O O La O O La Ac La O O", "tags": "11100011011101111000110011011101001011001111000111100000000100000100000112211211111112122112122122112222121111211122211212222222211211212212112211111111111111111111", "positions_angstrom": [[0.759, 5.129, 11.51], [4.931, 7.399, 16.42], [5.978, 2.496, 9.535], [8.991, 2.382, 6.142], [5.299, 9.043, 7.041], [9.316, 6.219, 5.056], [7.48, 2.562, 16.565], [9.342, 1.838, 11.039], [4.609, 7.704, 7.624], [4.608, 5.162, 11.078], [4.846, 2.292, 10.777], [9.989, 5.828, 15.958], [9.418, 9.768, 7.403], [9.615, 9.378, 13.87], [7.377, 5.568, 9.901], [4.028, 6.636, 11.48], [4.281, 5.127, 9.457], [3.86, 3.095, 7.929], [1.38, 1.75, 6.501], [6.755, 5.609, 5.048], [4.268, 3.654, 11.54], [4.618, 7.902, 9.256], [10.026, 8.776, 5.055], [5.055, 3.831, 5.789], [8.371, 6.478, 12.468], [8.254, 1.282, 9.937], [8.08, 2.36, 7.496], [4.83, 7.955, 10.884], [0.384, 4.513, 10.101], [10.154, 8.793, 9.686], [10.437, 7.407, 7.254], [10.17, 3.038, 10.392], [5.292, 5.45, 5.722], [2.692, 6.386, 6.073], [2.661, 0.863, 9.186], [8.342, 5.941, 8.682], [6.479, 7.707, 11.142], [9.83, 5.439, 9.253], [0.071, 2.704, 6.414], [8.96, 0.892, 5.437], [1.787, 4.189, 9.317], [0.635, 8.804, 13.511], [5.02, 7.667, 18.117], [0.537, 9.682, 10.703], [9.948, 10.167, 5.905], [8.339, 5.241, 7.241], [8.464, 3.611, 5.223], [7.235, 1.72, 8.76], [10.205, 0.461, 11.278], [6.061, 5.207, 11.897], [8.496, 2.021, 12.392], [4.161, 2.634, 6.407], [5.199, 0.071, 7.556], [8.218, 5.172, 5.622], [0.951, 0.298, 5.903], [2.693, 2.35, 5.735], [10.4, 7.28, 5.623], [2.547, 5.174, 7.166], [3.906, 0.121, 8.534], [1.817, 10.223, 9.927], [8.208, 7.57, 8.522], [5.4, 6.366, 7.089], [3.919, 6.022, 5.039], [6.625, 0.3, 8.264], [1.715, 1.569, 8.064], [3.378, 1.76, 10.314], [4.995, 1.237, 6.43], [9.597, 8.398, 8.253], [3.162, 4.442, 8.494], [3.12, 7.67, 6.967], [1.366, 6.71, 5.221], [7.226, 6.244, 11.401], [5.574, 1.443, 11.928], [1.753, 9.74, 23.957], [1.754, 6.242, 23.961], [5.48, 4.493, 18.304], [6.687, 6.264, 18.595], [1.752, 2.739, 23.958], [3.311, 3.207, 16.027], [2.854, 4.038, 17.866], [4.069, 1.154, 19.837], [4.556, 2.098, 14.9], [2.823, 2.848, 20.062], [5.376, 6.256, 20.271], [8.107, 2.933, 19.917], [4.158, 4.492, 21.948], [0.047, 4.1, 18.059], [9.408, 4.497, 21.947], [2.904, 7.99, 23.533], [4.953, 9.751, 20.092], [10.182, 9.761, 20.198], [9.412, 7.989, 21.948], [10.358, 7.932, 18.253], [2.901, 0.99, 23.53], [6.679, 0.992, 22.144], [4.003, 4.467, 19.73], [0.318, 9.74, 22.428], [5.569, 6.241, 22.432], [3.924, 7.812, 19.852], [9.253, 7.787, 19.852], [9.405, 0.996, 21.945], [1.433, 4.492, 22.143], [9.444, 9.744, 23.896], [9.442, 2.744, 23.898], [0.064, 6.192, 20.296], [9.446, 6.241, 23.903], [8.007, 4.727, 18.067], [10.092, 3.012, 15.044], [0.955, 9.712, 18.377], [9.382, 4.543, 19.76], [6.683, 4.493, 22.142], [10.354, 1.118, 18.171], [0.121, 2.736, 20.281], [6.496, 6.854, 16.377], [4.154, 0.991, 21.948], [7.005, 6.241, 23.961], [4.195, 9.742, 23.905], [7.59, 8.181, 18.732], [6.687, 2.782, 18.443], [8.15, 0.992, 23.529], [2.497, 8.503, 18.72], [4.195, 6.239, 23.901], [8.155, 7.991, 23.532], [1.438, 7.991, 22.142], [2.901, 4.489, 23.532], [7.002, 2.743, 23.959], [6.685, 7.99, 22.144], [5.565, 2.743, 22.431], [7.004, 9.74, 23.958], [9.213, 1.174, 19.845], [0.914, 9.585, 16.483], [5.566, 9.74, 22.432], [7.558, 0.752, 18.864], [8.055, 6.112, 20.098], [0.316, 2.742, 22.428], [4.888, 8.902, 15.778], [8.152, 4.492, 23.531], [1.43, 0.991, 22.141], [1.43, 2.572, 18.549], [0.318, 6.242, 22.432], [5.392, 2.744, 20.3], [9.009, 4.063, 16.319], [4.16, 7.997, 21.95], [4.192, 2.741, 23.9], [0.675, 7.318, 14.135], [6.606, 0.093, 13.99], [0.6, 4.989, 13.697], [8.512, 7.082, 14.794], [4.647, 9.274, 11.772], [5.065, 1.448, 18.078], [1.925, 1.961, 16.544], [6.735, 2.763, 14.0], [0.151, 0.755, 15.309], [0.865, 8.68, 11.892], [2.401, 4.322, 14.815], [1.748, 9.96, 13.935], [6.223, 9.847, 17.75], [2.866, 6.094, 19.643], [7.864, 4.78, 14.828], [7.274, 10.13, 12.062], [1.561, 6.349, 17.368], [4.174, 10.337, 13.98], [3.684, 6.474, 16.163], [2.31, 0.665, 19.013]]}, "structure_after_r2SCAN": {"cell_angstrom": [10.5, 10.5, 29.0], "elements": "O Si O Si O O O Si Si Si Si O O O O O O O Si O O O O O O O O Si Si O O O Si Si Si Si O O O O O Si O Si Si O O Si O O O Si Si Si O O Si O O O O O O O O O O Si Si O O Si O O O O Hf O Hf O Hf O O O O O O O Hf O O O O Hf O Hf Hf Hf Hf Hf O O O O O O O O Hf Hf O O O O O O O O Hf Hf O O Hf O Hf O O Hf O Hf O Hf O O Hf O Hf O Hf Hf O Hf O O O O La La O O O Ac La O O O La O O La Ac La O O", "tags": "11100011011101111000110011011101001011001111000111100000000100000100000112211211111112122112122122112222121111211122211212222222211211212212112211111111111111111111", "positions_angstrom": [[0.901, 5.364, 11.357], [4.262, 7.781, 16.066], [5.937, 2.503, 9.493], [8.991, 2.382, 6.142], [5.299, 9.043, 7.041], [9.316, 6.219, 5.056], [6.918, 2.935, 16.305], [9.355, 1.869, 11.042], [4.609, 7.704, 7.624], [4.561, 5.18, 11.056], [4.794, 2.304, 10.713], [9.329, 6.238, 15.634], [9.418, 9.768, 7.403], [9.294, 9.485, 13.46], [7.318, 5.566, 9.845], [3.997, 6.647, 11.47], [4.269, 5.146, 9.436], [3.86, 3.095, 7.929], [1.38, 1.75, 6.501], [6.755, 5.609, 5.048], [4.229, 3.663, 11.49], [4.622, 7.882, 9.243], [10.026, 8.776, 5.055], [5.055, 3.831, 5.789], [8.404, 6.4, 12.339], [8.25, 1.386, 9.934], [8.08, 2.36, 7.496], [4.796, 7.967, 10.87], [0.415, 4.574, 10.086], [10.139, 8.784, 9.685], [10.437, 7.407, 7.254], [10.144, 3.174, 10.558], [5.292, 5.45, 5.722], [2.692, 6.386, 6.073], [2.64, 0.825, 9.176], [8.342, 5.941, 8.682], [6.435, 7.704, 11.19], [9.814, 5.437, 9.235], [0.071, 2.704, 6.414], [8.96, 0.892, 5.437], [1.769, 4.135, 9.272], [0.401, 9.039, 13.469], [4.324, 8.11, 17.735], [0.544, 9.678, 10.673], [9.948, 10.167, 5.905], [8.339, 5.241, 7.241], [8.464, 3.611, 5.223], [7.219, 1.732, 8.754], [10.314, 0.555, 11.127], [6.026, 5.199, 11.844], [8.543, 1.911, 12.434], [4.161, 2.634, 6.407], [5.199, 0.071, 7.556], [8.218, 5.172, 5.622], [0.951, 0.298, 5.903], [2.693, 2.35, 5.735], [10.4, 7.28, 5.623], [2.547, 5.174, 7.166], [3.906, 0.121, 8.534], [1.858, 10.119, 9.874], [8.208, 7.57, 8.522], [5.4, 6.366, 7.089], [3.919, 6.022, 5.039], [6.625, 0.3, 8.264], [1.715, 1.569, 8.064], [3.314, 1.752, 10.311], [4.995, 1.237, 6.43], [9.597, 8.398, 8.253], [3.162, 4.442, 8.494], [3.12, 7.67, 6.967], [1.366, 6.71, 5.221], [7.19, 6.236, 11.34], [5.496, 1.462, 11.875], [1.02, 10.194, 23.564], [1.021, 6.696, 23.568], [4.802, 4.935, 17.923], [5.994, 6.72, 18.262], [1.019, 3.193, 23.564], [2.838, 3.465, 15.761], [2.19, 4.449, 17.492], [3.367, 1.576, 19.438], [4.133, 2.341, 14.63], [2.13, 3.286, 19.7], [4.656, 6.719, 19.887], [7.417, 3.39, 19.555], [3.425, 4.946, 21.555], [-0.621, 4.543, 17.706], [8.675, 4.952, 21.554], [2.171, 8.444, 23.14], [4.228, 10.194, 19.708], [9.486, 10.212, 19.799], [8.679, 8.444, 21.555], [9.667, 8.378, 17.861], [2.168, 1.444, 23.137], [5.946, 1.446, 21.751], [3.291, 4.914, 19.329], [-0.415, 10.194, 22.035], [4.836, 6.696, 22.039], [3.196, 8.283, 19.435], [8.56, 8.256, 19.455], [8.672, 1.45, 21.552], [0.7, 4.946, 21.75], [8.712, 10.198, 23.503], [8.71, 3.198, 23.504], [-0.643, 6.651, 19.914], [8.713, 6.696, 23.51], [7.329, 5.2, 17.734], [9.416, 3.51, 14.678], [0.217, 10.176, 17.943], [8.69, 5.01, 19.401], [5.95, 4.947, 21.749], [9.654, 1.6, 17.81], [-0.581, 3.196, 19.911], [5.856, 7.335, 16.056], [3.422, 1.445, 21.554], [6.272, 6.695, 23.568], [3.462, 10.197, 23.512], [6.898, 8.643, 18.341], [5.996, 3.224, 18.114], [7.417, 1.446, 23.136], [1.799, 8.962, 18.236], [3.462, 6.693, 23.508], [7.422, 8.445, 23.139], [0.705, 8.445, 21.748], [2.168, 4.943, 23.138], [6.269, 3.198, 23.566], [5.952, 8.444, 21.75], [4.832, 3.197, 22.038], [6.271, 10.194, 23.565], [8.511, 1.628, 19.459], [-0.011, 10.101, 16.06], [4.833, 10.194, 22.039], [6.818, 1.19, 18.548], [7.349, 6.587, 19.749], [-0.418, 3.196, 22.035], [4.157, 9.27, 15.421], [7.42, 4.946, 23.138], [0.696, 1.445, 21.748], [0.759, 3.005, 18.192], [-0.416, 6.697, 22.039], [4.686, 3.184, 19.912], [8.411, 4.471, 16.077], [3.427, 8.451, 21.557], [3.459, 3.195, 23.507], [0.602, 7.675, 14.282], [6.389, 0.118, 14.077], [0.187, 5.466, 13.448], [7.784, 7.382, 14.602], [4.547, 9.313, 11.669], [4.341, 1.924, 17.66], [1.367, 2.294, 16.241], [6.38, 3.022, 13.848], [-0.282, 1.312, 14.738], [0.828, 8.704, 11.898], [1.903, 4.383, 14.418], [1.389, 10.342, 13.738], [5.606, 10.305, 17.266], [2.173, 6.551, 19.246], [7.11, 5.187, 14.697], [7.255, 10.215, 12.19], [0.938, 6.807, 16.959], [3.821, 10.66, 13.598], [3.129, 6.74, 15.782], [1.59, 1.084, 18.685]]}, "run_times": ["melt and quench of 2 cells with the learned potential PET-MAD, 64 runs (164 atoms): 1,995 to 6,386 s each on 4 vCPUs (AMD EPYC, Intel Xeon).", "r²SCAN relaxation, 128 runs (164 atoms): 280 to 3,078 s each on 16 vCPUs (AMD EPYC, Intel Xeon).", "HSE06 single point, 4 runs (164 atoms): 790 to 1,304 s each on 16 vCPUs (AMD EPYC, Intel Xeon)."]}